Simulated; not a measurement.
{"formula": "NaLaFeWO6", "space_group": "P2_1", "property": "orbital make-up of the electronic states", "method": {"name": "r²SCAN+U (U = 2.5 eV on Fe and 3 eV on W), with Löwdin's projections of the states", "program": "our DFT code", "known_error": "In our tests on eleven compounds of Cr to Ni, VASP's U, which acts on other orbitals than our DFT code's, gave the d states 1 to 9 points more of the valence edge, in one made the lowest empty state another band's, and moved the d states' centre up by up to 0.4 eV and the anion's p down by up to 0.6 in the five where those were compared, while another choice of orbitals often changes a share by 10 to 60% of itself."}, "notes": ["Our DFT code projects the states on free atoms' orbitals, made orthogonal by Löwdin's method, and our own script averages over energy, so counts and shares are approximate.", "A shell's centre is the mean energy of the middle 80% of its filled states, over all its element's atoms, and its marks are the means around their 10% and 90% points. Its count includes its share of the bonds, so a formally empty shell has one too.", "What a shell has below the lowest energy that is counted, as in the 2s bands of N, O and F, is left out, so its count can be short.", "Energies are from the valence-band top, and states are counted down to −12 eV. A shell may have gaps between its marks, so its centre is a mean and needn't be a level. Weight in a distant band can pull a mark far out, and the centre too.", "The U lowers the filled states of the shell that it acts on and raises the empty ones, so these figures depend on its size.", "The shares of the highest filled and the lowest empty state are means over any states that are degenerate with them. Those within 0.3 eV can differ, since a flatter band nearby can outweigh that state.", "The rest of the states lies in shells that aren't named, such as most elements' outer s, or in no orbital, as between the atoms. Most metals' empty p shells aren't projected on, so their neighbours' counts and shares take in part of that weight.", "The d shell of La is wide enough to take in part of the neighbours' states, so its weight in the filled states can be too high.", "The f shell of La is empty in the free atom, so its count is mixed in from other states, and its weight in the filled states depends much on the projection.", "These states are calculated without spin–orbit coupling, which would split W 5d.", "The remaining notes are on the crystal's structure and ground state.", "In our tests on oxides, the gap in r²SCAN with a U missed measured ones by 0.5 eV on average, and was about as often too wide as too narrow.", "With spin–orbit coupling a gap in r²SCAN+U is usually too narrow, so it needn't be nearer the real one than the gap without.", "r²SCAN+U can choose the wrong magnetic order, or give one to a crystal that really has none."], "caution": "The crystal's structure or ground state is in some doubt; see the notes after the results.", "structure": {"cell": {"a": 5.594, "b": 5.629, "c": 7.818, "beta": 90.08}, "sites": [["Na", "2a", 0.2411, 0, 0.4997], ["La", "2a", 0.2555, 0.9378, -0.0006], ["Fe", "2a", 0.2506, 0.47, 0.2545], ["W", "2a", 0.2489, 0.4728, 0.7312], ["O", "2a", 0.0198, 0.777, 0.2804], ["O", "2a", 0.0629, 0.7508, 0.718], ["O", "2a", 0.1717, 0.4879, 0.9963], ["O", "2a", 0.3349, 0.4523, 0.507], ["O", "2a", 0.4556, 0.2117, 0.8018], ["O", "2a", 0.485, 0.1786, 0.1981]], "relaxed_in": "r²SCAN+U (U = 2.5 eV on Fe and 3 eV on W)", "starting_structure": "a calculated one from the Materials Project"}, "values": {"filled_shells": {"La 5d": {"electrons_per_atom": 1.1, "centre_eV": -4.44, "lower_mark_eV": -6.6, "upper_mark_eV": -2.6}, "La 4f": {"electrons_per_atom": 0.2, "centre_eV": -3.37, "lower_mark_eV": -5.7, "upper_mark_eV": -2.1}, "Fe 3d": {"electrons_per_atom": 6.1, "centre_eV": -3.51, "lower_mark_eV": -6.3, "upper_mark_eV": -0.5}, "W 5d": {"electrons_per_atom": 3.0, "centre_eV": -5.99, "lower_mark_eV": -7.0, "upper_mark_eV": -4.1}, "O 2p": {"electrons_per_atom": 4.9, "centre_eV": -4.06, "lower_mark_eV": -6.5, "upper_mark_eV": -2.2}}, "shares_within_0.3_eV_of_the_valence_band_top_percent": {"Fe 3d": 84, "O 2p": 12, "W 5d": 2, "La 5d": 1, "the rest": 1}, "shares_within_0.3_eV_of_the_conduction_band_bottom_percent": {"W 5d": 57, "O 2p": 21, "Fe 3d": 10, "La 5d": 3, "La 4f": 2, "the rest": 7}, "shares_of_the_highest_filled_state_percent": {"Fe 3d": 84, "O 2p": 14, "W 5d": 1, "the rest": 1}, "shares_of_the_lowest_empty_state_percent": {"W 5d": 56, "O 2p": 18, "Fe 3d": 14, "La 5d": 3, "La 4f": 2, "the rest": 7}}, "ground_state": {"method": "r²SCAN+U", "program": "our DFT code", "energy_above_hull_meV_per_atom": 0, "magnetic_order": "antiferromagnetic"}, "notes_on_the_results": {"notes": ["The remaining notes are on the crystal's structure and ground state.", "The lowest calculated mixture of competing phases rests on the fitted energy of Fe, with which that metal's compounds are usually off by 0.1 eV for each of its atoms, and seldom by over 0.3. Alloys and other metal-rich compounds of Fe are left out in r²SCAN+U, and one of them might lower the mixture.", "The electrons with a U may settle in several states, and this is the lowest that a search found in this cell.", "The ground state's band edges weren't searched for again with spin–orbit coupling, so its gap with that may be too wide."]}, "run_times": {"this_property": ["Our DFT code, r²SCAN+U single point with density of states (40 atoms, 45 k-points, 360-point k-mesh for the density of states, spin-polarised): 5.1 min on 16 vCPUs (AMD EPYC)."]}}